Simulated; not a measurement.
{"formula": "Cs2HgI4", "space_group": "P2_1/m", "property": "electronic permittivity and Born charges", "method": {"name": "HSE06 perturbation theory, with the ions held, on the structure from r²SCAN+rVV10", "program": "dft", "known_error": "In our tests of HSE06 on 19 crystals without moments, the electronic permittivity was typically 2% from the measured one, and at worst 35% too low."}, "notes": ["The indices and the reflectance, at normal incidence, hold well below the gap and above the vibrations, and the polarisability is by Clausius and Mossotti's relation. A single permittivity is a mean over directions, and the single index and the reflectance follow from the mean electronic permittivity. The principal indices are listed lowest first, and the birefringence is their spread.", "Tensors have x along a and y in the plane of a and b, and a Born tensor is that of the atom at its site's listed position, with a row for each direction of the field. An element's sites are numbered in the structure's order.", "The structure's stability wasn't tested in HSE06.", "The values leave out spin–orbit coupling.", "The remaining notes are on the crystal's structure and ground state.", "A measured crystal that otherwise matches it is reported with a distortion to a lower symmetry, which the calculated one lacks.", "The gap of a halide in r²SCAN+rVV10 is typically 25 to 35% too narrow, by our tests.", "With spin–orbit coupling a gap in r²SCAN+rVV10 is usually too narrow, so it needn't be nearer the real one than the gap without."], "caution": "Some of these results are doubtful; see the notes after them.", "structure": {"cell": {"a": 7.735, "b": 8.29, "c": 11.008, "beta": 110.67}, "sites": [["Cs", "2e", 0.1935, 0.25, 0.0357], ["Cs", "2e", 0.2991, 0.25, 0.5915], ["Hg", "2e", 0.8126, 0.25, 0.222], ["I", "2e", 0.5779, 0.25, 0.3635], ["I", "2e", 0.6376, 0.25, 0.9469], ["I", "4f", 0.0514, 0.5169, 0.2863]], "relaxed_in": "r²SCAN+rVV10", "starting_structure": "a calculated one from the Materials Project"}, "values": {"electronic_permittivity": 3.49, "refractive_index": 1.87, "principal_refractive_indices": [1.839, 1.871, 1.897], "birefringence": 0.058, "reflectance_below_the_gap": 0.092, "electronic_polarisability_Å3_per_formula_unit": 35.8, "electronic_permittivity_tensor": [[3.43, 0, -0.06], [0, 3.6, 0], [-0.06, 0, 3.45]], "born_charges_e": [{"site": "Cs1", "mean": 1.25, "tensor": [[1.35, 0, -0.07], [0, 1.19, 0], [-0.01, 0, 1.21]]}, {"site": "Cs2", "mean": 1.41, "tensor": [[1.32, 0, 0.01], [0, 1.32, 0], [-0.04, 0, 1.58]]}, {"site": "Hg", "mean": 2.12, "tensor": [[2.09, 0, -0.17], [0, 2.21, 0], [-0.11, 0, 2.07]]}, {"site": "I1", "mean": -1.19, "tensor": [[-1.56, 0, 0.52], [0, -0.86, 0], [0.46, 0, -1.16]]}, {"site": "I2", "mean": -1.22, "tensor": [[-1.0, 0, -0.18], [0, -0.85, 0], [-0.2, 0, -1.82]]}, {"site": "I3", "mean": -1.18, "tensor": [[-1.1, -0.19, -0.06], [-0.45, -1.51, -0.16], [-0.05, -0.07, -0.94]]}]}, "ground_state": {"method": "r²SCAN+rVV10", "program": "dft", "energy_above_hull_meV_per_atom": 0, "magnetic_order": "none"}, "notes_on_the_results": {"notes": ["Those differ slightly, which adds to the error of any difference between the runs, and can by itself fail a check.", "The field's k-mesh was a little too coarse. So HSE06's response is corrected by two thirds of the change that r²SCAN shows from that mesh to a converged one, since HSE06's electronic permittivity changed by about that share in our tests. Uncorrected, the mean electronic permittivity is 3.45."]}, "run_times": {"this_property": ["HSE06 single point (14 atoms, 12 k-points): 41 s on 16 vCPUs (Intel Xeon).", "HSE06 DFPT permittivity and Born charges with their ground state (14 atoms, 12 k-points): 36 min on 32 vCPUs (Intel Xeon).", "r²SCAN DFPT permittivity and Born charges with their ground state (14 atoms, 12 k-points): 4.4 min on 16 vCPUs (Intel Xeon).", "r²SCAN DFPT permittivity and Born charges with their ground state (14 atoms, 24 k-points, further k-points of its own for the field's response): 2.2 min on 16 vCPUs (Intel Xeon).", "Together these used 21 vCPU-hours."]}}